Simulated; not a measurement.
{"formula": "BaCu2O2", "space_group": "I4_1/amd", "property": "point defect", "of": {"defect": "Mg on Cu's site"}, "method": {"name": "r²SCAN supercell at one k-point, searched from several starting structures in PBEsol, corrected for its size, and set against HSE06's band edges", "program": "VASP 6.6.1, with our DFT code for the band edges and the permittivity, and pydefect 0.10.1 for the correction", "known_error": "Twenty donors' levels were 0.15 eV from measured ones on average, but the seven deeper than 0.1 eV were 0.4 off and the worst 1.4; formation energies were 0.5 eV off for Schottky and Frenkel pairs, nearly all in halides, and a like calculation of neutral oxygen vacancies was 0.8 eV off."}, "notes": ["O₂ is taken as no richer than at 1000 K and 1 bar, and all else is at 0 K.", "A DX centre isn't ruled out, since the search has missed that deep state of charge −1 in other such donors. Only the nearest neighbours are listed, so longer bonds may be left out. HSE06 often makes so wide a gap too narrow, by a few tenths of an eV or, in the widest, by over 2 eV, so levels may lie further from one edge or both than is given, and one just inside the true gap may be missed. The edges' error also passes into the formation energies of charged states, and of those with a shallow or localised carrier.", "The remaining notes are on the crystal's structure and ground state.", "r²SCAN puts Cu's and Ag's filled d levels too high, so such a compound's gap is typically 0.8 to 1.5 eV too narrow, and can close."], "structure": {"origin_choice": 2, "cell": {"a": 5.729, "c": 10.033}, "sites": [["Ba", "4a", 0, 0.75, 0.125], ["Cu", "8d", 0, 0, 0.5], ["O", "8e", 0, 0.25, 0.1372]], "relaxed_in": "r²SCAN", "starting_structure": "a measured one from the Crystallography Open Database"}, "values": {"host_band_gap_eV": 2.58, "stable_charges": [1, 0], "further_charges_may_be_stable": true, "transition_levels": [{"charges": "+1/0", "above_valence_band_eV": 2.56, "below_conduction_band_eV": 0.02, "kind": "shallow donor"}], "formation_energy_with_fermi_level_at_valence_band_top_eV": {"+1": 0.92, "0": 3.48, "-1": 6.35}, "formation_energy_with_fermi_level_in_mid_gap_eV": 2.21, "growth_for_these_energies": {"favours_the_defect": "most", "chemical_potentials_from_elements_at_0_K_eV": {"Mg": -4.12, "Cu": 0.0}, "in_equilibrium_with": ["elemental Cu", "solid MgO from the Materials Project", "solid Ba₂CuO₃ from the Materials Project"]}}, "ground_state": {"method": "r²SCAN", "program": "our DFT code", "energy_above_hull_meV_per_atom": 0, "magnetic_order": "none"}, "notes_on_the_results": {"notes": ["Charges from +1 to −1 were calculated, in a supercell of 50 atoms whose images lie 10.0 Å apart. There, at one mean-value k-point, away from Γ, VASP relaxed a range of defect structures with PBEsol, and then, with r²SCAN, the best at each charge that the defect held. A relaxation stops, often at its first step in the second functional, once it is predicted to gain under 4 meV more in the first or 8 meV in the second, and that gain is counted. One that runs out of steps may have up to 50 meV left. The size correction (after Kumagai and Oba) uses a static permittivity of 11.0 to 16.5 by axis.", "Aligned by the mean electrostatic potential, HSE06's valence-band top lies 0.84 eV below r²SCAN's, and its conduction-band bottom 0.18 eV above r²SCAN's, whose gap is 1.56 eV with the supercell's settings. Unless it is said below, a deep level stays put while those edges move, so its depth changes by that edge's shift.", "The level (+1/0) is shallow: no deeper state of its electron was found by a search that began in PBEsol, and a hydrogen-like model with a calculated band mass of 0.36 free-electron masses binds it by roughly 0.023 eV. No negative state was found to be stable in the gap (though the crossing (+1/−1) lies only 0.13 eV inside the conduction band).", "At a charge of +1, it has 2 O at 1.89 Å, where Cu had 2 O at 1.83 Å, and lies 0.9 Å off the site.", "At a charge of −1 it or the atoms near it can rearrange, but the best such structure that was found misses being stable by 0.28 eV where it comes nearest: it has 2 O at 1.93 Å, where Cu had 2 O at 1.83 Å, and one Cu atom has moved 0.7 Å towards the defect's site.", "The best structure at a charge of +1 came from the search for a trapped electron, one of whose distortions stays when the electron is taken out. That search was then made again. Each of those new best structures, as PBEsol had it, was also relaxed at the charges beside its own, which gave no clearly lower state in which the defect holds its charge. Such a structure was kept in place of the first search's only if r²SCAN put it over 0.05 eV lower, both with and without the size correction and the band edges' moves."]}, "run_times": {"this_property": ["Our DFT code, r²SCAN single point (10 atoms, 75 k-points): 9 s on 4 vCPUs (Intel Xeon Platinum 8259CL).", "Our DFT code, HSE06 single point (10 atoms, 75 k-points): 19 s on 16 vCPUs (AMD EPYC).", "Our DFT code, r²SCAN single point with band energies (10 atoms, 5×5×5 k-mesh, bands at 4 k-points): 8 s on 4 vCPUs (AMD EPYC).", "Our DFT code, r²SCAN DFPT Γ-point phonons, permittivity and Born charges with their ground state (10 atoms, 5×5×5 k-mesh, 5×5×5 k-mesh for the density and further k-points of its own for the field's response): 31 s on 16 vCPUs (AMD EPYC).", "pydefect, finite-size charge corrections, 12 runs: 2 to 3 s each on 4 vCPUs, summing to 28 s.", "Its runs, timed or not, include those on the perfect crystal, and any on an element, but not those behind its hull of competing phases."]}}